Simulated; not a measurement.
{"film": "amorphous In–Zn oxide (In:Zn = 1:3)", "defect": "two H in an oxygen vacancy", "method": "Plane-wave PAW DFT in VASP 6.6.1, with the potentials In_d, Ga_d_GW, Zn, O and H, at 450 eV, in a periodic amorphous cell of about 72 metal atoms, made self-consistent at the one k-point (¼, ¼, ¼). Each run begins with a rough one in PBEsol, which in a charged cell gives a BRMIX warning, as it starts from neutral atoms. Every run is a single point at a structure that r²SCAN relaxed in our DFT code, in a cell that a learned potential had quenched. A defect's structure is a minimum from a search about one site. It needn't be the lowest there, nor its charge the stable one. The cell has one defect for about 100 O, and a uniform background cancels any charge. Its O are matched to the perfect film's by the least movement, which also names any vacant site, and a distance from the defect is from the nearest of that site and its H. r²SCAN and LAK are meta-GGAs, and HSE06 is a screened hybrid. A shift is a core electron's binding energy, as XPS sees it, less its element's mean in the perfect cell. An initial-state shift has no hole, and is that of the depth of r²SCAN's 1s level, for the metals too. A shift with the hole comes from the cost in total energy of taking an electron from one atom's O 1s, In 3d, Ga 2p or Zn 2p shell and out of the cell, while the valence electrons relax, without spin, and the atoms and the other core electrons are held. That cost less the 1s level's depth is set against its mean over eight O, or two atoms of that metal, drawn at random from the perfect cell, and the difference is added to the initial-state shift. A defect's cell is aligned with the perfect one on the levels of the half of the atoms that lie furthest from the defect. The atoms described are any hydroxyl's O, the nearest metal to any H on metal and, where electrons are trapped, the nearby metal or pair of metals whose spheres gain most s electrons in r²SCAN. Beside an H, those must also match the metals that hold the electrons in our DFT code. If that leaves no O or no metal, the most changed one is added, which is that within 4 Å whose 1s level the defect moves most, up or down. In, Ga and Zn count as bonded to O within 2.65, 2.35 and 2.5 Å, and to H within 2.45, 2.2 and 2.25, and H to O within 1.3.", "film's_making": "The film is modelled by 7 cubic, periodic and stoichiometric cells of 153 atoms, with no surface and no hydrogen of their own. A learned potential cooled each from a melt, at 30 K/ps from 1,900 to 700 K, at no pressure. Most compositions were cooled more slowly, but those like this one then tend to crystallise. 3 more of this film's cells were dropped for beginning to crystallise. r²SCAN relaxed the cells to zero pressure, though a cube keeps a shear stress of about 1 GPa, and aged them: it put a vacancy (neutral, and +2) or a proton at each O, or a hydride beside each metal atom, relaxed, undid that and relaxed again, and kept any form that was over 0.04 eV lower with no O–O or metal–metal bond. A wider search can still find lower ones. A sputtered or ALD film isn't made so, and its structure may differ.", "known_errors": "An initial-state shift can have the wrong sign beside a defect: in our first 450 or so defects, r²SCAN's hole added 0.4 to 1.0 eV at a hydroxyl, and took 0.3 to 1.0 eV from a metal with trapped electrons, 0.2 ± 0.1 from a hydride's metal and 0.1 ± 0.2 from an O beside a vacancy. Beside a charged defect that was alone, with no free carriers, the shifts would be roughly 0.2 eV higher for each positive charge and lower for each negative one, which can be 100% of them, and that isn't added. The few drawn atoms leave the zero of the shifts with a hole unsure by about 0.04 eV, or 8% of a shift of 0.5 eV. In five defects' cells, a cutoff of 600 eV or four k-points moved r²SCAN's shifts by at most 0.01 eV, or 2% of their mean size. Between gases, such shifts were within about 5% of those of PySCF with all electrons, though each metal had only two or three gases. No larger cell was tried, and no second code has repeated a film.", "lab_check": "Against hydroxyls' measured O 1s shifts in eight crystalline hydroxides and oxyhydroxides, r²SCAN's were 14% (0.16 eV) off on average, mostly too small, which passes our bar of 25%. LAK's and HSE06's were 12% off. In amorphous InGaZnO₄, ZnGa₂O₄ and ZnAl₂O₄, seven separations of O 1s from a metal's line, less the same in that metal's own oxide, were 92% (0.23 eV) off in r²SCAN, which misses that bar, though the sources themselves scatter by 0.1 to 0.3 eV. The shifts of metal–metal bonds in GaSe and InSe had the right sign and were 33% too small, but are too few for a test. No shift at a vacancy or a hydride was checked.", "series": "XPS shifts: pairs of H in oxygen vacancies in amorphous In–Zn oxide (In:Zn = 1:3)", "cell": {"name": "cell 4, site 100", "atoms_with_no_defect": "In18 Zn54 O81", "side_Å": 12.36, "film's_density_g/cm³": 6.03}, "charge": "+2", "hydrogen_is": "one H on metal and a hydroxyl", "metals_about_the_vacant_site_in_the_perfect_film": "InZn3", "atoms_within_4_Å_of_the_defect_or_described_below,_by_their_numbers_in_this_cell,_xyz_in_Å": "the vacant site: 0.31 0.44 -0.22; H 152: 0.00 0.00 0.00; H 153: 1.15 -1.65 -1.77; O 96: 1.88 -1.02 -1.87; Zn 49: -1.64 0.24 0.20; Zn 63: 0.29 -1.71 0.50; O 131: -0.50 -2.69 -0.98; O 146: 1.61 -3.25 -3.52; Zn 18: 1.95 2.06 0.47; Zn 39: 3.27 -2.11 -0.68; In 10: 0.86 0.87 -2.56; Zn 27: 2.78 -1.52 -3.72; In 11: -0.52 -2.83 -3.32; O 110: -0.35 -0.56 -3.64; O 120: 2.24 1.98 -1.43; O 89: 2.07 -2.61 0.71; O 132: 0.16 -1.37 2.48; O 144: 1.10 1.82 2.22; O 84: -2.14 2.11 0.53; O 91: -2.72 -0.20 -1.38; O 76: -2.45 -1.44 1.12; O 108: -0.87 2.23 -2.41; Zn 36: -0.85 2.36 2.03; Zn 52: 0.77 0.25 3.30; In 17: -2.62 -2.29 -0.90; O 126: 3.63 0.39 -3.42; O 113: -1.95 0.94 2.89; Zn 64: -1.98 0.62 -3.04; Zn 34: -0.74 -4.72 -0.74; O 116: 4.59 -0.67 -0.65; O 112: 4.56 -3.31 -1.57; O 125: -0.48 -4.96 -2.71; Zn 68: 3.98 0.96 -1.55; O 80: 1.92 -1.33 -5.55; O 123: 1.51 4.03 0.68; In 9: 1.64 -5.37 -3.01; In 0: -1.88 -1.45 3.19; Zn 26: 2.06 -2.10 2.68", "atoms": [{"line": "O 1s of atom 96", "is": "a hydroxyl's O", "neighbours_(and_how_many_O_each_metal_has)": "Zn at 2.12 Å (5 O), Zn at 2.14 Å (4 O), In at 2.25 Å (5 O); H at 0.972 Å", "from_the_defect_Å": 0.97, "in_the_perfect_film": "Zn at 1.99 Å (5 O), Zn at 2.04 Å (4 O), Zn at 2.08 Å (4 O), In at 2.19 Å (6 O)", "moved_from_there_Å": 0.15, "initial-state_shift_in_r²SCAN_eV": 0.95, "of_which_the_change_from_the_perfect_film_eV": 1.49, "shift_with_the_hole_eV": {"r²SCAN": 1.57, "LAK": 1.72, "HSE06": 1.6}}, {"line": "Zn 2p of atom 49", "is": "the nearest metal to an H on metal", "neighbours": "O at 1.96, 1.96 and 2.08 Å; H at 1.67 Å; nearest metal Zn at 2.76 Å", "from_the_defect_Å": 1.67, "in_the_perfect_film": "O at 1.97, 1.98, 1.99 and 2.07 Å; nearest metal Zn at 2.85 Å", "moved_from_there_Å": 0.09, "initial-state_shift_in_r²SCAN_eV": 0.82, "of_which_the_change_from_the_perfect_film_eV": 0.69, "shift_with_the_hole_eV": {"r²SCAN": 0.46, "LAK": 0.47, "HSE06": 0.46}}], "other_atoms_within_4_Å": {"columns": "the atom (and its neighbours), its distance from the defect in Å, its initial-state shift in r²SCAN, and the change in that from the perfect film, in eV", "rows": ["Zn 63 (3 O and 1 H, was 4 O) 1.81 0.73 0.89", "O 131 (In2Zn2) 2.11 0.13 0.14", "O 146 (In3Zn) 2.41 -0.14 0.18", "Zn 18 (4 O, was 5 O) 2.41 0.52 0.30", "Zn 39 (4 O) 2.43 0.07 0.24", "In 10 (5 O, was 6 O) 2.44 0.80 0.47", "Zn 27 (5 O) 2.54 -0.20 0.28", "In 11 (6 O) 2.56 0.23 0.17", "O 110 (In3Zn) 2.63 0.50 0.20", "O 120 (InZn2, was In3Zn2) 2.75 0.45 0.30", "O 89 (InZn3) 2.82 0.20 0.17", "O 132 (InZn3, was InZn2) 2.84 0.27 0.76", "O 144 (InZn4) 2.91 0.64 0.31", "O 84 (InZn3) 3.05 0.44 0.23", "O 91 (In2Zn2) 3.05 -0.07 0.06", "O 76 (In3Zn) 3.05 0.15 0.13", "O 108 (In2Zn2) 3.07 0.29 0.21", "Zn 36 (4 O) 3.18 0.48 0.07", "Zn 52 (4 O) 3.39 0.45 0.36", "In 17 (6 O) 3.59 -0.13 0.05", "O 126 (InZn3) 3.61 0.07 0.50", "O 113 (InZn3) 3.61 0.29 0.14", "Zn 64 (4 O) 3.63 -0.13 0.01", "Zn 34 (4 O) 3.75 0.36 0.06", "O 116 (InZn3) 3.75 0.03 0.17", "O 112 (InZn3) 3.80 -0.09 0.00", "O 125 (In2Zn2) 3.80 0.07 0.09", "Zn 68 (4 O) 3.86 -0.01 0.22", "O 80 (In2Zn2) 3.86 -0.11 0.11", "O 123 (In2Zn2) 3.89 0.25 0.13", "In 9 (6 O) 3.95 -0.12 0.07", "In 0 (6 O) 3.97 0.04 0.18", "Zn 26 (4 O) 3.98 0.35 0.50"]}, "initial-state_shifts_in_r²SCAN_of_the_cell's_79_O_other_than_a_hydroxyl's": {"mean_change_from_the_perfect_film_of_the_18_within_4_Å_eV": 0.21, "greatest_eV": {"here": 0.79, "at_the_same_sites_in_the_perfect_film": 0.7}, "number_over_+0.8_eV": {"here": 0, "at_the_same_sites_in_the_perfect_film": 0}}, "rough_addition_to_the_shifts_beside_the_defect_if_it_were_alone,_with_no_background_or_free_carriers,_as_a_point_charge_in_the_film's_calculated_static_permittivity_eV": 0.41, "mean_seconds_for_one_hole_on_16_vCPUs,_with_the_last_two_starting_from_r²SCAN's_orbitals": {"the start in PBEsol": 174, "r²SCAN": 278, "LAK": 396, "HSE06": 1638}, "run_times": ["r²SCAN ground state, with core levels and field gradients, in VASP, 2 runs (153 to 154 atoms): 417 to 516 s each on 16 vCPUs (AMD EPYC).", "single points with a core hole in r²SCAN, then LAK, then HSE06, in VASP, 2 runs (154 atoms): 2,395 to 2,579 s each on 16 vCPUs (Intel Xeon).", "LAK ground state, with core levels and field gradients, in VASP (154 atoms): 502 s on 16 vCPUs (Intel Xeon).", "HSE06 ground state, with core levels and field gradients, in VASP (154 atoms): 2,556 s on 16 vCPUs (AMD EPYC)."]}